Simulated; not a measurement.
{"formula": "Cs2Te3", "space_group": "Cmc2_1", "property": "point defect", "of": {"defect": "Br on Te's site", "site": ["Te", "8b", 0.2495, 0.3326, 0.8516]}, "method": {"name": "HSE06 supercell at one k-point, with the atoms held where r²SCAN+rVV10 left them after a search in PBEsol, and corrected for its size", "program": "VASP 6.6.1, with our DFT code for the band gap and the permittivities, and pydefect 0.10.1 for the correction"}, "notes": ["Charges from +1 to −1 were calculated, in a supercell of 50 atoms whose images lie 12.1 Å apart. There, at one mean-value k-point, away from Γ, VASP relaxed eleven defect structures with PBEsol, and then, with r²SCAN+rVV10, the best at each charge that the defect held. A relaxation stops, often at its first step in the second functional, once it is predicted to gain under 4 meV more in the first or 8 meV in the second, and that gain is counted. One that runs out of steps may have up to 50 meV left. The size correction (after Kumagai and Oba) uses a static permittivity of 6.0 to 14.5 by axis. Of two sites it is on the one that is lowest at a charge of +1, by 1.52 eV in PBEsol. Its other charges were started only there, and on another site its levels may differ.", "Only the nearest neighbours are listed, so longer bonds may be left out.", "The remaining notes are on the crystal's structure and ground state.", "Without spin–orbit coupling, a narrow gap in r²SCAN+rVV10 of a compound of Sb, Te, Hg or Tl can be too wide as well as too narrow."], "structure": {"cell": {"a": 8.581, "b": 12.132, "c": 8.567}, "sites": [["Cs", "4a", 0, 0.0802, 0], ["Cs", "4a", 0, 0.4095, 0.2168], ["Te", "4a", 0, 0.2808, 0.6539], ["Te", "8b", 0.2495, 0.3326, 0.8516]], "relaxed_in": "r²SCAN+rVV10", "starting_structure": "a calculated one from the Materials Project"}, "values": {"host_band_gap_eV": 1.16, "stable_charges": [1, 0, -1], "transition_levels": [{"charges": "+1/0", "above_valence_band_eV": 0.67, "below_conduction_band_eV": 0.5}, {"charges": "0/-1", "above_valence_band_eV": 0.95, "below_conduction_band_eV": 0.22}]}, "ground_state": {"method": "r²SCAN+rVV10", "program": "our DFT code", "energy_above_hull_meV_per_atom": 0, "magnetic_order": "none"}, "notes_on_the_results": {"notes": ["VASP then ran HSE06 on three of the defect's structures and on the perfect cell, with the atoms held. Those are the states that were stable in r²SCAN or might become so, and the hybrid hasn't tested any other charge. The valence-band top is the perfect cell's highest level, moved by r²SCAN's step from its k-point to the true top, and the gap of 1.2 eV is HSE06's by our DFT code. These values leave out spin–orbit coupling, which narrows the ground state's gap by 0.05 eV.", "As the Fermi level rises through the gap, the defect's charge goes from +1 to 0, then −1. (+1/0) lies 0.67 eV above the valence-band top and 0.50 eV below the conduction-band bottom. (0/−1) lies 0.95 eV above the valence-band top and 0.22 eV below the conduction-band bottom.", "Counting from the valence-band top, the study from r²SCAN+rVV10's energies, in the same gap, has (+1/0) at 0.66 eV; (0/−1) at 0.98 eV.", "At a charge of +1, it has 3 Te at 3.60 to 4.30 Å and 6 Cs at 3.68 to 3.85 Å, where Te had 3 Te at 2.80 to 4.28 Å and 4 Cs at 3.82 to 3.95 Å, and one Te atom has moved 0.8 Å away from the defect's site. At a charge of 0, with one unpaired electron and 52% of the atoms' spin on two Te, it has 6 Cs at 3.59 to 3.93 Å and 4 Te at 3.60 to 4.38 Å, where Te had 4 Te at 2.80 to 4.30 Å and 3 Cs at 3.82 to 3.95 Å, and lies 0.3 Å off the site. At a charge of −1, it has 6 Cs at 3.46 to 4.22 Å and 3 Te at 3.58 to 4.10 Å, where Te had 2 Te at 2.80 to 3.64 Å and 3 Cs at 3.82 to 3.95 Å, and lies 0.6 Å off the site."], "on_the_method": {"known_error": "Twenty donors' levels were 0.13 eV from measured ones on average, but the eight deeper than 0.1 eV were 0.3 off and the worst 1.2."}}, "run_times": {"this_property": ["Our DFT code, r²SCAN single point, 2 runs (10 atoms): 14 s (3×3×3 k-mesh) and 29 s (90 k-points) on 4 vCPUs (AMD EPYC).", "Our DFT code, r²SCAN single point with band energies (10 atoms, 60 k-points, bands at 78 k-points): 23 s on 16 vCPUs (AMD EPYC).", "Our DFT code, r²SCAN single point with band energies (10 atoms, 60 k-points, bands at 17 k-points): 37 s on 4 vCPUs (AMD EPYC).", "Our DFT code, HSE06 single point with band energies (10 atoms, 48 k-points, bands at 3 k-points): 2.4 min on 32 vCPUs (Intel Xeon).", "Our DFT code, r²SCAN single point with band energies (10 atoms, 48 k-points, bands at 4 k-points): 20 s on 4 vCPUs (AMD EPYC).", "Our DFT code, r²SCAN DFPT Γ-point phonons, permittivity and Born charges with their ground state (10 atoms, 60 k-points, 240-point k-mesh for the density and further k-points of its own for the field's response): 5.3 min on 16 vCPUs (Intel Xeon).", "pydefect, finite-size charge corrections, 12 runs: 2 s each on 4 vCPUs, summing to 24 s.", "Its runs, timed or not, include those on the perfect crystal, and the semilocal search for the defect's structures."]}}